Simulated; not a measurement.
{"formula": "CoRhIr2", "space_group": "I4/mmm", "property": "Bader charges", "method": {"name": "r²SCAN, with Bader's analysis of the density", "program": "our DFT code", "known_error": "In our tests on over 100 crystals, our DFT code's and VASP's mean charges of an element differed by 0.01 e in the median, and by about 0.3 e at most, in perchlorates, where our DFT code's match a calculation with all the electrons."}, "notes": ["A Bader charge is not an oxidation state: in a salt it's usually smaller, and in an alloy it also counts how the atoms share the space.", "Our own script averages the atoms' charges, and gives any maximum of the density on a bond between two like atoms of a non-metal or metalloid to those atoms.", "Electrons between the atoms, as in an electride, count as an atom's unless the density has a maximum there.", "The values leave out spin–orbit coupling.", "The remaining notes are on the crystal's structure and ground state.", "r²SCAN puts the magnetic metals Cr, Fe and Co too low in energy beside many of their compounds, so one that has been made can seem unstable, most of all where that element is among its competing phases.", "r²SCAN can give a metal moments that are too large, or that the real one lacks, and can choose the wrong order."], "structure": {"cell": {"a": 3.798, "c": 7.452}, "sites": [["Co", "2a", 0, 0, 0], ["Rh", "2b", 0, 0, 0.5], ["Ir", "4d", 0, 0.5, 0.25]], "relaxed_in": "r²SCAN", "starting_structure": "a calculated one from the Alexandria database"}, "values": {"mean_charges_e": {"Co": 0.57, "Rh": 0.0, "Ir": -0.29}, "mean_basin_volumes_Å3": {"Co": 9.5, "Rh": 13.3, "Ir": 15.5}}, "ground_state": {"method": "r²SCAN", "program": "our DFT code", "energy_above_hull_meV_per_atom": 19, "magnetic_order": "ferromagnetic"}, "run_times": {"this_property": ["Our DFT code, r²SCAN single point with Bader charges (4 atoms, 3,888 k-points, spin-polarised): 97 s on 4 vCPUs (Intel Xeon)."]}}